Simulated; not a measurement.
{"formula": "CuBO2", "space_group": "I-42d", "property": "piezoelectric response", "method": {"name": "r²SCAN, from the Berry phases and stresses of strained cells, the Born charges and the vibrations at Γ, at 0 K", "program": "dft", "known_error": "In our tests of r²SCAN on three crystals like wurtzite, d₃₃ was 2 to 20% from the measured one, and a soft crystal's coefficients, or those whose electrons' and atoms' parts largely cancel, can be much further off."}, "notes": ["The coefficients are the independent ones of one domain, in Voigt's notation, with x along a and y in the plane of a and b. e is for a held strain, and d for a free crystal.", "The remaining notes are on the crystal's structure and ground state.", "r²SCAN binds monovalent Cu in oxides too weakly against divalent Cu and the metal, by about 0.1 eV for each Cu atom in our test against measurement. So it makes Cu₂O unstable against CuO and Cu, though the real one is stable.", "r²SCAN puts Cu's and Ag's filled d levels too high, so such a compound's gap is typically 0.8 to 1.5 eV too narrow, and can close."], "caution": "Some of these results are doubtful; see the notes after them.", "structure": {"cell": {"a": 4.326, "c": 6.856}, "sites": [["Cu", "4a", 0, 0, 0], ["B", "4b", 0, 0, 0.5], ["O", "8d", 0.3694, 0.25, 0.125]], "relaxed_in": "r²SCAN", "starting_structure": "a guess, made by putting other elements into a known structure and scaling its cell"}, "values": {"largest_longitudinal_e_C_per_m2": 0.28, "largest_longitudinal_d_pC_per_N": 1.6, "largest_shear_d_pC_per_N": 6.6, "size_of_hydrostatic_d_pC_per_N": 0.0, "largest_longitudinal_g_mV_m_per_N": 16.8, "largest_thickness_coupling_k2_percent": 0.3, "largest_shear_thickness_coupling_k2_percent": 1.4, "largest_clamped_film_e31f_C_per_m2": 0.61, "largest_harvesting_figure_GPa": 3.8, "e_C_per_m2": {"e14": -0.06, "e36": -0.61}, "d_pC_per_N": {"d14": -0.8, "d36": -6.6}, "elastic_constants_GPa": {"C11": 337, "C12": 173, "C13": 175, "C33": 319, "C44": 73.6, "C66": 92.6}}, "ground_state": {"method": "r²SCAN", "program": "dft", "energy_above_hull_meV_per_atom": 232, "magnetic_order": "none"}, "notes_on_the_results": {"notes": ["The longitudinal e is largest in size along (x, y, z) = (0.58, 0.58, 0.58), at −0.28 C/m². Of that, −0.74 comes from the electrons with the atoms held, and +0.46 from the atoms' shifts, to which the vibration at 213 cm⁻¹ (47% O, 40% Cu and 13% B, by kinetic energy) gives +0.34.", "A plate's most nearly longitudinal thickness vibration has a coupling k² of up to 0.3%, with the plate's normal along (x, y, z) = (0.57, 0.57, 0.58). Along it, the static permittivity with the cell held is 10.4, and the stiffness against stretching is 333 GPa. A shear thickness vibration's k² is up to 1.4%, with the normal along (x, y, z) = (0.70, 0.00, 0.72). Its motion is along (x, y, z) = (0.00, 1.00, 0.00), with an e of 0.33 C/m² in size and a stiffness at zero field of 82.9 GPa. The static permittivity along that normal is 10.6.", "In a film that its substrate holds in the plane, the transverse coefficient e₃₁,f, which is the charge on its faces for a stretch in the plane, is up to 0.61 C/m² in size, with the film's normal along c. With that normal, e₃₁,f is −0.61 C/m² for a stretch along (x, y, z) = (0.71, 0.71, 0.00), against +0.61 for one across that. Of the −0.61, −0.58 comes from the electrons with the atoms held, and −0.03 from the atoms' shifts. The harvesting figure e₃₁,f²/ε is up to 3.8 GPa, with the normal along c, where the film's relative permittivity is 11.2.", "In size, the largest longitudinal d is 1.6 pC/N, along (x, y, z) = (0.58, 0.58, 0.58). The largest voltage coefficient g of a plate with electrodes on its faces, which is d over the free crystal's permittivity, both along its normal, is 16.8 mV m/N, along (x, y, z) = (0.59, 0.59, 0.56). The largest shear coefficient of any cut is 6.6 pC/N in size, with the field along c, and the shear in the plane normal to the field. The crystal isn't polar, so an equal pressure on all sides gives no polarisation.", "The electrons' and the atoms' parts largely cancel, so e and the figures that follow from it are rough."]}, "run_times": {"this_property": ["r²SCAN DFPT Γ-point phonons, permittivity and Born charges with their ground state (8 atoms, 7×7×7 k-mesh, further k-points of its own for the field's response): 22 s on 16 vCPUs (AMD EPYC).", "r²SCAN single point with Berry-phase polarisation, 5 runs (8 atoms, 8×8×8 k-mesh): 23 to 43 s each on 4 vCPUs (AMD EPYC), summing to 2.8 min.", "Together these used 17 vCPU-minutes."]}}